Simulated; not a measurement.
{"formula": "Y2Ru2In", "space_group": "Immm", "property": "electric field gradients and quadrupole couplings", "method": {"name": "r²SCAN", "program": "dft", "known_error": "In our tests on 74 crystals, 83 quadrupole couplings of various elements lay typically 10% from the measured ones, and within 25% four times in five, though small ones can be far off."}, "notes": ["The gradients are for atoms at rest. Vzz is the tensor's principal value of largest size. A coupling is the size of eQVzz/h, for the isotope's tabulated quadrupole moment Q (Stone, IAEA, INDC(NDS)-0833, 2021).", "Spin–orbit coupling is left out, which can move the gradients at and beside In. In our tests it moved some heavy elements' by next to nothing, and Bi's in Bi₂Se₃ by over half."], "caution": "Some of these results are doubtful; see the notes after them.", "structure": {"cell": {"a": 4.43, "b": 5.788, "c": 8.357}, "sites": [["Y", "4i", 0, 0, 0.2919], ["Ru", "4g", 0, 0.2909, 0], ["In", "2b", 0, 0.5, 0.5]], "relaxed_in": "r²SCAN", "starting_structure": "a calculated one from the Open Quantum Materials Database"}, "values": {"sites": {"Y": {"Vzz_1e21_V_per_m2": -5.46, "asymmetry": 0.22}, "Ru": {"Vzz_1e21_V_per_m2": 0.99, "asymmetry": 0.79, "isotope": "101Ru", "quadrupole_coupling_size_MHz": 11.0, "highest_NQR_line_MHz": 3.0}, "In": {"Vzz_1e21_V_per_m2": 21.1, "asymmetry": 0.54, "Vzz_axis": "along c", "isotope": "115In", "quadrupole_coupling_size_MHz": 394, "highest_NQR_line_MHz": 64.0}}}, "ground_state": {"method": "r²SCAN", "program": "dft", "energy_above_hull_meV_per_atom": 25, "magnetic_order": "none"}, "notes_on_the_results": {"notes": ["By Löwdin's projections, In's p orbital along the axis of Vzz holds 0.70 electrons, and the two across it 0.83 each on average. These counts move charge from anions to cations, so they compare only between sites with like neighbours, and to about 0.03 electron. In our tests an imbalance of under 0.2 electron followed the gradient poorly.", "At Y and Ru, a coarser mesh of k-points may change the gradient by up to a quarter, or by 0.04 × 10²¹ V/m² where it is small."]}, "run_times": {"this_property": ["r²SCAN single point with electric field gradients (5 atoms, 4,000 k-points): 11 s on 16 vCPUs (AMD EPYC).", "r²SCAN single point with electric field gradients (5 atoms, 1,728 k-points): 25 s on 4 vCPUs (AMD EPYC).", "r²SCAN single point (5 atoms, 864 k-points): 19 s on 4 vCPUs (AMD EPYC).", "Together these used 5.9 vCPU-minutes."]}}